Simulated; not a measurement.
{"material": "amorphous SiO₂/largely crystalline HfO₂ with an oxide layer of 50% Dy and 50% Lu", "family": "dipole layers between amorphous silica and largely crystalline hafnia", "design": {"dopant": "Lu", "codopant": "Dy", "share": 50}, "added_cations_1e14_per_cm2": {"Dy": 3.63, "Lu": 3.63}, "method": "Learned potentials made this structure. NEP89 quenched the two films, and PET-MAD relaxed them, and then, with every mass set to 25 u, melted the middle of the stack at 5000 K, held it at 3200 K for 4.5 ps, cooled it to 1400 K in 9 ps and then to 100 K, and relaxed it. r²SCAN in our DFT code at 500 eV (PAW, Γ point, dipole correction) then relaxed it for up to 12 steps, towards 0.12 eV/Å. Atoms tagged 0 stayed where the potentials put them, and those tagged 2 moved as one body. The undoped stacks' and crystalline oxides' values were calculated beforehand in our DFT code, with the same PAW files. A threshold shift is the vacuum step of a blank, which is the same stack with a layer of HfO₂, less this stack's. The learned potential is poor for open 4f shells, so it melted Y in place of Dy, and only the DFT relaxation tells the two apart. There Dy is trivalent, with its 4f electrons held in the core, so their levels are left out of the gap.", "check_against_measurements": "This method missed its check: for six elements, differences between mean shifts were 0.32 V off, where 0.25 was allowed and predicting no change gives 0.44. That supports a large change's direction, and not its size. The other quantities are unchecked. Measured with Dy alone, in other stacks: about −0.25 V from a 1 nm cap, of which an unknown share reached the interface (Van Elshocht et al., Journal of Vacuum Science and Technology B 27, 209, 2009). No measured shift was compared for Lu.", "limits": "There is no silicon channel, gate metal or fixed charge, and the layer was put at the interface by hand. The potentials have no explicit long-range electrostatics. PET-MAD's energies favour large dipoles more than r²SCAN's do, so it probably exaggerates differences between layers. The slab's free faces can set its gap. The melt's height is fixed by an assumed volume for each oxide, which the added thickness mostly repeats.", "note": "This is one small glass. Its step scatters from glass to glass by 0.6 to 1.2 V, depending on the layer, so only the mean of many is a prediction. A state's shares are as our DFT code divides it among the atoms, and another division would give other shares.", "caution": "Some of these results are doubtful; see the notes after them.", "zero_of_the_shifts": "The blank only adds HfO₂ to HfO₂, which should shift nothing, yet its vacuum step lies 0.26 ± 0.05 V from that of the stack with no layer, for an unknown cause. So the zero of these shifts is unsure by about that much, and those from the blank were mostly more negative than the measured ones.", "threshold_shift_of_all_cells_V": {"mean": -0.386, "standard_error": 0.072, "cells": 128, "mean_from_the_stack_with_no_layer": -0.121}, "r2SCAN": {"vacuum_step_hafnia_less_silica_eV": -1.978, "slab_gap_eV": 3.813, "highest_filled_state_shares": {"O": 0.93, "Si": 0.02, "Hf": 0.0, "Lu": 0.03, "Dy": 0.02}, "lowest_empty_state_shares": {"O": 0.41, "Si": 0.0, "Hf": 0.59, "Lu": 0.0, "Dy": 0.0}, "threshold_shift_V": 0.833, "largest_force_left_eV_per_angstrom": 0.4, "dopants": {"Dy": {"effective_coordination_number": 5.45, "oxygen_bond_angstrom": 2.262, "share_of_its_oxygens_on_Si": 0.53, "share_of_its_oxygens_on_Hf": 0.42}, "Lu": {"effective_coordination_number": 4.72, "oxygen_bond_angstrom": 2.182, "share_of_its_oxygens_on_Si": 0.59, "share_of_its_oxygens_on_Hf": 0.29}}, "Si_O_Si_bridges": 40, "oxygens_on_one_Si": 15, "O_O_bonds": 0}, "structure_from_the_learned_potentials": {"cell_angstrom": [10.5, 10.5, 29.0], "elements": "O O O O O O O O O Si O O Si Si O Si Si Si O O O O O O O Si O O O O O Si O O O O O O O O O O Si Si Si O Si O O O Si O O O Si Si O O Si Si Si O Si O Si Si O O Si O Si Si O Hf O O Hf Hf Hf O O Hf Hf O O O O Hf O O O O Hf Hf Hf Hf Hf O O O O Hf Hf O O O Hf O Hf O O O Hf Hf O O Hf O O Hf O Hf O O O Hf Hf O O O O O O Hf O O O O O O O O O O Lu Lu Dy O O Lu O O O O Dy O O Lu O O Dy Dy O O", "tags": "01101110110101000101001000100111001000011100110111111101000100000100111121112212122111121122111111222112222212221121222222121221111122122212111111111111111111111111", "positions_angstrom": [[2.528, 2.356, 7.716], [2.249, 9.509, 10.094], [0.988, 0.469, 15.381], [9.384, 2.866, 5.443], [4.789, 5.884, 12.789], [8.185, 7.157, 11.712], [9.459, 0.503, 13.674], [5.701, 1.542, 8.101], [0.879, 9.093, 13.563], [1.708, 8.023, 9.862], [9.777, 0.232, 5.712], [2.022, 7.01, 11.053], [1.121, 2.605, 8.49], [8.75, 1.902, 14.129], [4.651, 5.591, 5.173], [5.046, 5.304, 8.327], [5.757, 1.38, 6.488], [9.172, 8.748, 9.447], [10.267, 6.33, 7.528], [7.226, 4.761, 11.602], [6.161, 8.542, 7.83], [0.676, 4.146, 8.333], [2.424, 6.755, 13.912], [8.3, 8.687, 6.161], [2.06, 7.514, 8.314], [2.782, 2.344, 6.097], [1.728, 0.892, 12.98], [6.246, 7.569, 5.388], [6.214, 5.723, 7.296], [8.56, 9.542, 10.757], [0.016, 8.04, 9.973], [8.695, 5.634, 11.332], [2.756, 3.814, 5.409], [6.211, 10.37, 6.014], [4.178, 1.763, 10.318], [10.495, 1.789, 7.648], [9.468, 9.701, 8.167], [2.093, 6.323, 6.004], [4.251, 1.66, 5.875], [6.149, 8.546, 10.606], [8.272, 2.503, 12.656], [8.02, 7.599, 9.113], [6.706, 8.83, 6.334], [8.045, 3.649, 6.029], [4.013, 6.734, 13.96], [7.068, 5.675, 14.122], [3.29, 5.213, 5.992], [7.012, 9.216, 12.984], [1.15, 2.125, 9.988], [5.27, 6.554, 9.356], [0.518, 0.124, 13.826], [5.348, 3.958, 9.172], [5.815, 3.44, 12.924], [9.714, 5.296, 12.51], [1.117, 7.121, 7.042], [7.006, 3.012, 11.863], [1.428, 1.684, 5.448], [7.371, 4.934, 5.201], [9.78, 4.975, 8.295], [6.146, 5.059, 12.994], [6.162, 5.963, 5.69], [6.855, 2.518, 6.053], [9.676, 9.382, 6.596], [8.59, 4.231, 7.469], [10.389, 1.69, 6.016], [6.369, 7.755, 9.198], [3.717, 4.89, 7.522], [0.492, 8.458, 6.351], [6.047, 9.143, 14.295], [9.189, 5.242, 9.835], [5.379, 2.353, 9.481], [7.462, 8.642, 11.561], [3.652, 9.082, 23.827], [3.72, 4.221, 18.564], [0.153, 0.279, 20.155], [0.251, 2.758, 19.852], [1.903, 2.682, 23.397], [1.903, 7.93, 23.394], [0.17, 4.266, 18.412], [7.154, 6.641, 23.763], [3.756, 0.27, 20.047], [3.652, 5.266, 22.296], [5.403, 7.93, 23.395], [6.801, 8.519, 15.552], [3.693, 2.794, 19.943], [1.881, 0.075, 18.258], [7.134, 5.534, 20.102], [0.156, 0.017, 22.296], [1.295, 7.943, 17.892], [10.384, 6.642, 14.884], [0.15, 3.832, 23.82], [5.402, 9.397, 22.007], [1.947, 1.564, 19.665], [5.418, 1.612, 19.636], [5.404, 6.909, 19.701], [0.076, 9.461, 18.552], [7.312, 4.271, 18.382], [5.388, 5.528, 18.18], [0.154, 6.643, 23.763], [3.654, 1.392, 23.769], [1.903, 4.146, 22.005], [7.202, 9.455, 18.491], [3.734, 9.478, 18.17], [8.905, 9.401, 22.003], [1.905, 1.419, 21.815], [8.906, 6.672, 21.809], [8.903, 2.68, 23.39], [0.154, 9.084, 23.821], [8.952, 1.686, 19.654], [7.15, 3.83, 23.816], [5.4, 1.418, 21.809], [7.154, 1.391, 23.76], [8.9, 6.942, 19.74], [1.827, 6.906, 19.658], [5.403, 6.669, 21.811], [3.568, 8.019, 19.588], [5.401, 2.68, 23.39], [8.902, 4.149, 22.002], [8.908, 1.421, 21.807], [0.152, 5.266, 22.295], [1.905, 6.668, 21.811], [7.153, 0.014, 22.294], [3.473, 1.837, 15.56], [3.653, 3.833, 23.822], [6.704, 2.268, 10.506], [7.152, 5.266, 22.294], [3.653, 0.015, 22.3], [0.262, 5.526, 20.124], [8.854, 8.286, 18.14], [5.342, 0.062, 14.62], [0.516, 4.51, 16.394], [5.471, 0.315, 17.903], [1.906, 9.394, 22.003], [8.904, 7.933, 23.391], [7.141, 8.07, 19.996], [3.653, 6.641, 23.766], [0.153, 1.391, 23.766], [5.4, 4.147, 22.0], [8.898, 0.264, 18.209], [7.153, 9.082, 23.82], [7.061, 0.222, 20.094], [7.456, 4.791, 16.461], [7.145, 2.734, 19.82], [9.018, 5.551, 18.335], [9.182, 4.948, 14.938], [2.423, 0.868, 10.903], [1.622, 6.635, 16.079], [3.291, 8.956, 16.363], [9.933, 2.886, 14.676], [5.586, 1.707, 16.01], [8.995, 3.056, 18.106], [3.701, 5.517, 20.166], [4.661, 8.261, 13.885], [5.58, 8.201, 18.04], [0.633, 7.122, 12.726], [7.497, 1.843, 15.128], [5.369, 2.989, 17.922], [1.43, 2.489, 15.853], [2.017, 2.92, 17.984], [0.115, 8.112, 20.075], [6.189, 6.545, 16.218], [3.122, 10.274, 14.69], [4.251, 6.067, 15.434], [2.121, 5.51, 18.159]]}, "structure_after_r2SCAN": {"cell_angstrom": [10.5, 10.5, 29.0], "elements": "O O O O O O O O O Si O O Si Si O Si Si Si O O O O O O O Si O O O O O Si O O O O O O O O O O Si Si Si O Si O O O Si O O O Si Si O O Si Si Si O Si O Si Si O O Si O Si Si O Hf O O Hf Hf Hf O O Hf Hf O O O O Hf O O O O Hf Hf Hf Hf Hf O O O O Hf Hf O O O Hf O Hf O O O Hf Hf O O Hf O O Hf O Hf O O O Hf Hf O O O O O O Hf O O O O O O O O O O Lu Lu Dy O O Lu O O O O Dy O O Lu O O Dy Dy O O", "tags": "01101110110101000101001000100111001000011100110111111101000100000100111121112212122111121122111111222112222212221121222222121221111122122212111111111111111111111111", "positions_angstrom": [[2.528, 2.356, 7.716], [2.265, 9.53, 10.122], [1.311, 0.165, 15.394], [9.384, 2.866, 5.443], [5.11, 5.49, 12.614], [8.243, 6.975, 11.657], [9.797, 0.164, 13.582], [5.701, 1.542, 8.101], [1.489, 9.052, 13.399], [1.767, 8.035, 9.838], [9.777, 0.232, 5.712], [2.194, 6.962, 10.936], [1.121, 2.605, 8.49], [9.09, 1.608, 13.88], [4.651, 5.591, 5.173], [5.046, 5.304, 8.327], [5.757, 1.38, 6.488], [9.238, 8.695, 9.413], [10.267, 6.33, 7.528], [7.558, 4.47, 11.55], [6.161, 8.542, 7.83], [0.676, 4.146, 8.333], [2.988, 6.78, 13.752], [8.3, 8.687, 6.161], [2.06, 7.514, 8.314], [2.782, 2.344, 6.097], [1.92, 1.037, 13.11], [6.246, 7.569, 5.388], [6.214, 5.723, 7.296], [8.67, 9.458, 10.746], [0.086, 7.992, 9.944], [8.9, 5.533, 11.332], [2.756, 3.814, 5.409], [6.211, 10.37, 6.014], [4.262, 1.788, 10.382], [10.495, 1.789, 7.648], [9.468, 9.701, 8.167], [2.093, 6.323, 6.004], [4.251, 1.66, 5.875], [6.261, 8.478, 10.666], [8.61, 2.088, 12.365], [8.059, 7.573, 9.079], [6.706, 8.83, 6.334], [8.045, 3.649, 6.029], [4.507, 6.336, 13.875], [7.411, 5.386, 13.983], [3.29, 5.213, 5.992], [7.475, 9.022, 13.042], [1.167, 2.152, 10.004], [5.287, 6.558, 9.355], [0.871, -0.027, 13.812], [5.383, 3.96, 9.18], [6.205, 3.098, 12.871], [9.996, 5.263, 12.459], [1.117, 7.121, 7.042], [7.323, 2.716, 11.717], [1.428, 1.684, 5.448], [7.371, 4.934, 5.201], [9.78, 4.975, 8.295], [6.491, 4.72, 12.896], [6.162, 5.963, 5.69], [6.855, 2.518, 6.053], [9.676, 9.382, 6.596], [8.59, 4.231, 7.469], [10.389, 1.69, 6.016], [6.407, 7.742, 9.197], [3.717, 4.89, 7.522], [0.492, 8.458, 6.351], [6.632, 8.827, 14.395], [9.293, 5.214, 9.823], [5.428, 2.353, 9.47], [7.635, 8.498, 11.542], [4.295, 8.622, 23.499], [4.315, 3.774, 18.255], [0.762, -0.168, 19.827], [0.858, 2.3, 19.534], [2.546, 2.221, 23.068], [2.547, 7.47, 23.066], [0.804, 3.808, 18.117], [7.798, 6.181, 23.435], [4.395, -0.191, 19.755], [4.295, 4.806, 21.968], [6.046, 7.469, 23.067], [7.471, 8.419, 15.715], [4.312, 2.328, 19.612], [2.525, -0.376, 17.982], [7.76, 5.087, 19.781], [0.8, -0.444, 21.968], [1.922, 7.502, 17.64], [10.952, 6.408, 14.785], [0.794, 3.372, 23.492], [6.045, 8.936, 21.679], [2.563, 1.135, 19.332], [6.066, 1.156, 19.323], [6.009, 6.468, 19.401], [0.7, 9.035, 18.226], [7.939, 3.864, 18.082], [5.956, 5.116, 17.876], [0.797, 6.182, 23.435], [4.298, 0.932, 23.441], [2.547, 3.685, 21.677], [7.843, 8.978, 18.005], [4.358, 9.029, 17.96], [9.548, 8.94, 21.675], [2.548, 0.959, 21.487], [9.55, 6.211, 21.481], [9.546, 2.219, 23.061], [0.797, 8.623, 23.492], [9.547, 1.22, 19.311], [7.793, 3.37, 23.488], [6.043, 0.957, 21.481], [7.797, 0.93, 23.432], [9.53, 6.522, 19.412], [2.435, 6.464, 19.379], [6.046, 6.208, 21.483], [4.172, 7.57, 19.367], [6.044, 2.22, 23.062], [9.546, 3.688, 21.674], [9.552, 0.96, 21.479], [0.796, 4.805, 21.966], [2.549, 6.207, 21.483], [7.796, -0.446, 21.966], [3.906, 1.434, 15.267], [4.296, 3.373, 23.494], [6.842, 2.141, 10.34], [7.795, 4.805, 21.966], [4.296, -0.445, 21.972], [0.909, 5.058, 19.822], [9.522, 7.833, 17.791], [5.663, -0.393, 14.529], [1.092, 4.142, 16.065], [6.015, -0.099, 17.586], [2.549, 8.934, 21.675], [9.548, 7.472, 23.063], [7.77, 7.617, 19.567], [4.296, 6.18, 23.438], [0.797, 0.931, 23.438], [6.044, 3.686, 21.672], [9.525, -0.177, 17.849], [7.797, 8.621, 23.492], [7.698, -0.239, 19.705], [8.011, 4.589, 16.231], [7.766, 2.296, 19.509], [9.681, 5.106, 18.044], [9.694, 4.725, 14.782], [2.467, 0.917, 10.919], [2.256, 6.222, 15.907], [3.821, 8.485, 16.15], [10.244, 2.638, 14.375], [5.979, 1.346, 15.761], [9.598, 2.625, 17.782], [4.326, 5.046, 19.86], [5.577, 7.563, 14.116], [6.098, 7.76, 17.767], [1.04, 7.024, 12.714], [7.848, 1.532, 14.872], [5.993, 2.584, 17.622], [1.919, 2.22, 15.35], [2.608, 2.498, 17.658], [0.734, 7.678, 19.78], [6.591, 6.232, 15.991], [3.452, 9.847, 14.599], [4.584, 5.488, 15.276], [2.723, 5.069, 17.878]]}, "notes_on_the_results": {"known_limit": "Where our DFT code holds a lanthanide's 4f shell in the core, it uses pslibrary's PAW files with an added f projector. That projector was set by agreement with VASP, so a repeat in VASP isn't wholly independent. "}, "run_times": ["melt and quench of 2 cells with the learned potential PET-MAD, 64 runs (164 atoms): 3,044 to 5,144 s each on 4 vCPUs (AMD EPYC).", "r²SCAN relaxation in our DFT code, 128 runs (164 atoms): 127 to 1,263 s each on 16 vCPUs (AMD EPYC, Intel Xeon).", "HSE06 single point in our DFT code, 4 runs (164 atoms): 567 to 900 s each on 16 vCPUs (AMD EPYC)."]}